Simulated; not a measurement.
{"formula": "Nb6RhC4", "space_group": "Cmcm", "property": "plasma frequency and Fermi velocity", "method": {"name": "r²SCAN", "program": "The DFT code and BoltzTraP2 26.3.1", "known_error": "In our tests on 28 metals, its plasma frequencies missed the measured ones by 13% in the median and were mostly too high, most of all in the magnets Fe and FeSn, at 1.7 and 2.6 times the measured."}, "notes": ["BoltzTraP2 interpolated the bands from 2416 irreducible k-points. The sums over the Fermi surface are at 300 K, without spin–orbit coupling. The plasma frequency is Drude's, unscreened. All electrons are taken to have one mean free path λ, which isn't calculated. Correlations that make electrons heavier are left out."], "structure": {"cell": {"a": 3.182, "b": 10.759, "c": 16.711}, "sites": [["Nb", "4a", 0, 0, 0], ["Nb", "4c", 0, 0.1451, 0.25], ["Nb", "8f", 0, 0.2794, 0.5779], ["Nb", "8f", 0, 0.4601, 0.1499], ["Rh", "4c", 0, 0.8328, 0.25], ["C", "8f", 0, 0.0908, 0.123], ["C", "8f", 0, 0.3619, 0.0399]], "relaxed_in": "r²SCAN", "starting_structure": "a calculated one from the Alexandria database"}, "values": {"plasma_frequency_eV": 3.11, "rms_fermi_velocity_1e5_m_per_s": 3.52, "resistivity_times_mean_free_path_1e-16_ohm_m2": 19.1, "lowest_plasma_frequency_eV": 2.08, "highest_plasma_frequency_eV": 4.3, "resistivity_times_mean_free_path_along_best_axis_1e-16_ohm_m2": 10.6, "resistivity_times_mean_free_path_along_worst_axis_1e-16_ohm_m2": 37.7}, "ground_state": {"method": "r²SCAN", "program": "dft", "energy_above_hull_meV_per_atom": 31, "magnetic_order": "none"}, "notes_on_the_results": {"notes": ["The plasma frequency is 4.30 eV along a, 2.48 along b and 2.08 along c, with a root mean square of 3.11. On their own k-mesh, these sums have 0.39 states per eV and atom at the Fermi level.", "The resistivity times λ is 10.6 × 10⁻¹⁶ Ω m² along a, 27.7 along b and 37.7 along c, with a harmonic mean of 19.1."]}, "run_times": {"this_property": ["r²SCAN single point with band energies, 12 runs (22 atoms, 160 k-points): from 12 s (bands at 72 k-points) to 99 s (bands at 806 k-points) on 16 vCPUs (Intel Xeon), summing to 10 min.", "BoltzTraP2, band interpolation and Boltzmann transport, 5 runs (22 atoms, 12 bands): from 2 s (72 irreducible k-points) to 29 s (2,416 irreducible k-points) on 4 vCPUs (AMD EPYC), summing to 41 s.", "Together these used 2.8 vCPU-hours."]}}